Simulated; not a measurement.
{"title": "Li dissolved in TiSi₂", "series": ["Guests in TiSi₂, between the sites", "Guests in TiSi₂, on the Si site", "Guests in TiSi₂, on the Ti site", "Li in silicides, between the sites", "Li in silicides, on a metal's site", "Li in silicides, on a non-metal's site"], "method": "Plane-wave PAW DFT in our DFT code, in a neutral periodic cell of the ideal crystal, of fixed size, at 0 K, with no zero-point energy or spin–orbit coupling. The learned potential PET-OMat-S 1.0 proposed starting structures, and gives none of the values. r²SCAN relaxed them with quicker settings: a 2×2×2 k-mesh, a smearing of 0.2 eV, coarser grids, larger cores for a host's late metals, and plane waves that fade out around 390 eV. r²SCAN's energies are single points at those structures, on a 6×6×5 mesh (interpolated from a coarser one) with that cutoff at 390 eV and a search for lower electronic and magnetic states, and are extrapolated from a smearing of 0.1 eV to none. PBEsol, RPBE and optB86b-vdW gave single points on the coarse mesh, with spin only where r²SCAN has moments and with those structures stretched to each one's own lattice, and take r²SCAN's correction for the mesh.", "definitions": "A solution energy is that of putting one guest atom in the crystal, and is positive where that costs energy. The guest comes from body-centred cubic Li. A removed host atom goes to a reservoir at either of two limits. Each is where the host meets that pure element (hexagonal close-packed Ti; diamond-cubic Si) or, if that comes first, where the other element's vacancies cost nothing. Each method has its own limits, which are named as in r²SCAN. These are outer bounds, which ignore antisites, the host's other compounds and any that the guest would form. A relaxation volume is by how much the defect would swell the crystal at a fixed shape (which the bulk modulus also assumes), from the cell's pressure. The strain energy is roughly what that swelling would take off the solution energy, and hasn't been taken off. A route's highest saddle includes the making of any vacancy, and so is its activation energy in equilibrium, along its easiest direction. Routes and sites that aren't listed aren't compared, and may be lower.", "known_errors": "These solution energies haven't been checked against measurements. Interstitials' barriers in compounds haven't been checked against measurements. In compounds, activation energies were on average 51% off the measured ones, and 9 of 10 were too high. That misses our mark for the values. In tests, a final mesh 1.6 times as dense moved 9 solution energies by 0.03 eV on average (0.9% of their size, and 0.06 eV at most). Cells of twice the size moved 15 solution energies by 0.05 eV on average (1.4% of their size, and 0.19 eV at most). VASP in our DFT code's place moved 9 solution energies by 0.01 eV on average (0.3% of their size, and 0.03 eV at most).", "host": {"name": "TiSi₂", "structure": "the C54 phase", "space_group": "Fddd (70)", "r²SCAN lattice constants, Å": [4.779, 8.227, 8.523], "r²SCAN bulk modulus, GPa": 151, "supercell": "96 sites, at least 11.85 Å from their images", "formation energy, eV per atom": {"r²SCAN": -0.53, "PBEsol": -0.67, "RPBE": -0.52, "optB86b-vdW": -0.55}, "r²SCAN mean Bader charges, e": {"Ti": 1.25, "Si": -0.62}, "r²SCAN chemical potentials, in eV from the pure elements'": {"Ti-rich": {"Ti": 0.0, "Si": -0.79}, "Si-rich": {"Ti": -1.59, "Si": 0.0}}}, "sites": {"on the Ti site": {"solution energy, eV": {"against pure Ti": {"r²SCAN": 2.83, "PBEsol": 2.77, "RPBE": 2.58, "optB86b-vdW": 2.63}, "Ti-rich": {"r²SCAN": 2.83, "PBEsol": 2.77, "RPBE": 2.58, "optB86b-vdW": 2.63}, "Si-rich": {"r²SCAN": 1.24, "PBEsol": 0.76, "RPBE": 1.03, "optB86b-vdW": 0.98}}, "agreement": "r²SCAN, PBEsol, RPBE and optB86b-vdW put its value against pure Ti from 2.58 to 2.83 eV, a spread of 9% of r²SCAN's value.", "in r²SCAN": {"guest's nearest atoms' distances, Å": {"Si": [2.55, 2.55, 2.56, 2.56, 2.79, 2.79, 2.79, 2.79, 2.85, 2.85], "Ti": [3.21, 3.21, 3.21, 3.21]}, "guest's Bader charge, e": 0.85, "guest's Bader volume, Å³": 3.1, "guest's moment, μB": 0.0, "relaxation volume, Å³": 1.3, "those distances in the perfect crystal, Å": {"Si": [2.55, 2.55, 2.55, 2.55, 2.74, 2.74, 2.74, 2.74, 2.78, 2.78], "Ti": [3.19, 3.19, 3.19, 3.19]}, "guest's distance from the site, Å": 0.0, "largest move of a host atom, Å": 0.07, "strain energy of the fixed cell, eV": 0.0, "atoms around the guest (x y z from it, Å)": "Si 1.17 0.72 -2.15; Si -1.17 -0.72 -2.15; Si 1.17 -0.72 2.15; Si -1.17 0.72 2.15; Si 2.43 -1.37 -0.02; Si -2.43 1.37 -0.02; Si -2.43 -1.37 0.02; Si 2.43 1.37 0.02; Si 0.00 -2.85 0.00; Si 0.00 2.85 0.00; Ti 1.19 -2.08 -2.14; Ti -1.19 2.08 -2.14; Ti 1.19 2.08 2.15; Ti -1.19 -2.08 2.15"}}, "on the Si site": {"solution energy, eV": {"against pure Si": {"r²SCAN": 1.51, "PBEsol": 1.84, "RPBE": 1.41, "optB86b-vdW": 1.49}, "Ti-rich": {"r²SCAN": 0.72, "PBEsol": 0.83, "RPBE": 0.64, "optB86b-vdW": 0.67}, "Si-rich": {"r²SCAN": 1.51, "PBEsol": 1.84, "RPBE": 1.41, "optB86b-vdW": 1.49}}, "agreement": "r²SCAN, PBEsol, RPBE and optB86b-vdW put its value against pure Si from 1.41 to 1.84 eV, a spread of 28% of r²SCAN's value.", "in r²SCAN": {"guest's nearest atoms' distances, Å": {"Si": [2.54, 2.54, 2.66, 2.66, 2.7, 3.1, 3.1, 3.14, 3.14], "Ti": [2.61, 2.61, 2.8, 2.82, 2.82]}, "guest's Bader charge, e": 0.83, "guest's Bader volume, Å³": 3.0, "guest's moment, μB": 0.0, "relaxation volume, Å³": 4.3, "those distances in the perfect crystal, Å": {"Si": [2.52, 2.52, 2.67, 2.79, 2.79, 3.19, 3.19, 3.19, 3.19], "Ti": [2.55, 2.55, 2.74, 2.74, 2.78]}, "guest's distance from the site, Å": 0.05, "largest move of a host atom, Å": 0.11, "strain energy of the fixed cell, eV": 0.01, "atoms around the guest (x y z from it, Å)": "Si 1.19 0.68 -2.14; Si -1.19 0.68 2.14; Ti -1.22 -0.68 -2.20; Ti 1.22 -0.68 2.20; Si -2.30 -1.32 0.00; Si 2.30 -1.32 0.00; Si 0.00 2.70 0.00; Ti 0.00 -2.80 0.00; Ti -2.44 1.42 0.01; Ti 2.44 1.42 0.00; Si 1.16 -1.97 -2.10; Si -1.15 -1.96 2.11; Si -1.15 2.03 -2.09; Si 1.15 2.03 2.10"}}, "added, as an interstitial": {"solution energy, eV": {"r²SCAN": 2.46, "PBEsol": 2.47, "RPBE": 2.39, "optB86b-vdW": 2.33}, "agreement": "r²SCAN, PBEsol, RPBE and optB86b-vdW put it from 2.33 to 2.47 eV, a spread of 6% of r²SCAN's value.", "in r²SCAN": {"form": "The guest lies off the sites, 1.65 Å from the nearest.", "guest's nearest atoms' distances, Å": {"Si": [2.04, 2.04, 2.13, 2.13], "Ti": [2.53, 2.53]}, "guest's Bader charge, e": 0.74, "guest's Bader volume, Å³": 2.3, "guest's moment, μB": 0.0, "relaxation volume, Å³": 12.7, "atoms around the guest (x y z from it, Å)": "Si -1.49 -0.87 1.09; Si 1.49 0.87 1.08; Si -0.09 1.60 -1.41; Si 0.09 -1.60 -1.41; Ti 1.19 -2.05 0.87; Ti -1.19 2.06 0.87; Ti -2.37 0.00 -1.24; Ti 2.37 0.01 -1.24; Ti 0.00 0.00 2.99", "strain energy of the fixed cell, eV": 0.06}}}, "compared": {"Ti-rich": {"lowest of these sites": {"r²SCAN": "Si site", "PBEsol": "Si site", "RPBE": "Si site", "optB86b-vdW": "Si site"}, "each route's highest saddle over the guest on its lowest site, eV": {"as an interstitial": {"r²SCAN": 2.12, "PBEsol": 2.14, "RPBE": 2.14, "optB86b-vdW": 2.09}, "by Si vacancies": {"r²SCAN": 2.3, "PBEsol": 2.54, "RPBE": 2.16, "optB86b-vdW": 2.28}}, "lowest of these routes": {"r²SCAN": "as an interstitial", "PBEsol": "as an interstitial", "RPBE": "as an interstitial", "optB86b-vdW": "as an interstitial"}}, "Si-rich": {"lowest of these sites": {"r²SCAN": "Ti site", "PBEsol": "Ti site", "RPBE": "Ti site", "optB86b-vdW": "Ti site"}, "each route's highest saddle over the guest on its lowest site, eV": {"as an interstitial": {"r²SCAN": 1.6, "PBEsol": 2.21, "RPBE": 1.75, "optB86b-vdW": 1.78}, "by Si vacancies": {"r²SCAN": 3.37, "PBEsol": 4.63, "RPBE": 3.31, "optB86b-vdW": 3.62}}, "lowest of these routes": {"r²SCAN": "as an interstitial", "PBEsol": "as an interstitial", "RPBE": "as an interstitial", "optB86b-vdW": "as an interstitial"}}}, "run_times": ["r²SCAN relaxation of the perfect supercell, in our DFT code (96 atoms): 31 s on 16 vCPUs (AMD EPYC).", "r²SCAN single points at the full cutoff, on the fine mesh with a search for lower electronic states, and on the coarse mesh, in our DFT code, 6 runs (96 to 97 atoms): 373 to 530 s each on 16 vCPUs (AMD EPYC).", "single points in PBEsol, RPBE, optB86b-vdW, in our DFT code, 4 runs (96 to 97 atoms): 50 to 285 s each on 8 vCPUs (AMD EPYC, Intel Xeon).", "relaxations of a reference crystal or molecule in each functional, in our DFT code, 8 runs (2 to 8 atoms): 5 to 85 s each on 8 vCPUs (AMD EPYC).", "a search for single sites' forms with the learned potential PET-OMat-S 1.0, which only proposes structures, 2 runs (96 atoms): 33 to 46 s each on 4 vCPUs (AMD EPYC).", "r²SCAN relaxations of one site, in our DFT code, 2 runs (96 atoms): 44 to 46 s each on 8 vCPUs (AMD EPYC).", "a search for forms and paths with the learned potential PET-OMat-S 1.0, which only proposes structures (97 atoms): 434 s on 8 vCPUs (Intel Xeon).", "a stretch of the search for the lowest path, which is many r²SCAN relaxations and elastic bands, in our DFT code, 2 runs (97 atoms): 1,528 to 2,740 s each on 16 vCPUs (AMD EPYC)."]}